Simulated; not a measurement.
{"material": "amorphous SiO₂/largely crystalline HfO₂ with an oxide layer of Nb", "family": "dipole layers between amorphous silica and largely crystalline hafnia", "design": {"dopant": "Nb", "codopant": null, "share": 50}, "added_cations_1e14_per_cm2": {"Nb": 7.26}, "method": "Learned potentials made this structure. NEP89 quenched the two films, and PET-MAD relaxed them, and then, with every mass set to 25 u, melted the middle of the stack at 5000 K, held it at 3200 K for 4.5 ps, cooled it to 1400 K in 9 ps and then to 100 K, and relaxed it. r²SCAN at 500 eV (PAW, Γ point, dipole correction) then relaxed it for up to 12 steps, towards 0.12 eV/Å. Atoms tagged 0 stayed where the potentials put them, and those tagged 2 moved as one body. The undoped stacks' and crystalline oxides' values were calculated beforehand in the DFT code, with the same PAW files. A threshold shift is the vacuum step of a blank, which is the same stack with a layer of HfO₂, less this stack's.", "check_against_measurements": "This method missed its check: for six elements, differences between mean shifts were 0.32 V off, where 0.25 was allowed and predicting no change gives 0.44. That supports a large change's direction, and not its size. The other quantities are unchecked. No measured shift was compared for Nb.", "limits": "There is no silicon channel, gate metal or fixed charge, and the layer was put at the interface by hand. The potentials have no explicit long-range electrostatics. PET-MAD's energies favour large dipoles more than r²SCAN's do, so it probably exaggerates differences between layers. The slab's free faces can set its gap. The melt's height is fixed by an assumed volume for each oxide, which the added thickness mostly repeats.", "note": "This is one small glass. Its step scatters from glass to glass by 0.6 to 1.2 V, depending on the layer, so only the mean of many is a prediction. A state's shares are as the DFT code divides it among the atoms, and another division would give other shares.", "zero_of_the_shifts": "The blank only adds HfO₂ to HfO₂, which should shift nothing, yet its vacuum step lies 0.26 ± 0.05 V from that of the stack with no layer, for an unknown cause. So the zero of these shifts is unsure by about that much, and those from the blank were mostly more negative than the measured ones. This layer's mean shift is negative from the blank and positive from the stack with no layer, so the calculation doesn't show which way it moves a threshold.", "threshold_shift_of_all_cells_V": {"mean": -0.194, "standard_error": 0.054, "cells": 128, "mean_from_the_stack_with_no_layer": 0.071}, "r2SCAN": {"vacuum_step_hafnia_less_silica_eV": -1.286, "slab_gap_eV": 3.298, "highest_filled_state_shares": {"O": 0.95, "Si": 0.0, "Hf": 0.03, "Nb": 0.01}, "lowest_empty_state_shares": {"O": 0.32, "Si": 0.01, "Hf": 0.01, "Nb": 0.66}, "threshold_shift_V": 0.279, "largest_force_left_eV_per_angstrom": 0.088, "dopants": {"Nb": {"effective_coordination_number": 5.18, "oxygen_bond_angstrom": 1.951, "share_of_its_oxygens_on_Si": 0.34, "share_of_its_oxygens_on_Hf": 0.47}}, "Si_O_Si_bridges": 41, "oxygens_on_one_Si": 14, "O_O_bonds": 0}, "structure_from_the_learned_potentials": {"cell_angstrom": [10.5, 10.5, 30.0], "elements": "O Si O Si O O O O O O Si O Si O O O O Si O Si O O O Si O O Si O O O O Si Si Si O O Si O Si O O O O O O O Si Si Si O Si O Si Si O Si O O O O Si O Si Si O O O O O O Si O O Hf O O Hf Hf Hf Hf O Hf O O Hf O Hf Hf Hf Hf O Hf O O O Hf O O Hf Hf O O O O O O O O O O O Hf Hf O O O O O Hf O Hf Hf O Hf Hf O O O Hf O O O O O O O Hf O O O O O O O O O O O Nb O O O O O Nb O O Nb Nb O O O Nb O O O Nb O O Nb Nb O", "tags": "0111001110100100101001000110011000001110001100011101000001111011111110112112122221121222211112211221122221221212112122212112111222211211111212111111111111111111111111111111", "positions_angstrom": [[3.092, 1.121, 7.791], [9.365, 3.348, 12.467], [5.658, 4.547, 12.352], [6.382, 10.42, 10.701], [2.183, 6.984, 5.999], [3.866, 6.94, 8.04], [1.777, 2.501, 9.43], [8.368, 6.273, 12.855], [0.192, 10.133, 18.852], [9.058, 6.115, 8.709], [3.289, 0.301, 11.343], [5.565, 9.463, 7.632], [1.804, 0.98, 8.756], [10.484, 6.817, 10.939], [3.583, 2.873, 5.977], [0.832, 9.074, 6.638], [0.554, 4.555, 9.717], [8.568, 6.41, 7.198], [2.221, 0.073, 10.068], [7.041, 9.083, 8.194], [3.903, 4.361, 8.274], [1.709, 7.216, 13.192], [1.005, 6.893, 8.311], [4.42, 4.039, 6.759], [9.868, 6.897, 6.309], [6.069, 5.789, 14.902], [7.543, 9.91, 13.58], [9.535, 0.22, 5.63], [8.294, 2.97, 8.259], [8.759, 3.144, 10.967], [3.216, 9.796, 12.672], [8.001, 0.454, 6.163], [0.483, 0.132, 6.365], [3.167, 1.306, 6.186], [6.786, 10.088, 5.425], [8.024, 4.979, 6.576], [5.143, 4.214, 10.855], [1.672, 4.522, 17.138], [0.77, 4.319, 15.759], [7.524, 7.674, 7.44], [7.779, 2.079, 5.984], [0.487, 0.898, 7.811], [6.842, 9.12, 9.799], [0.761, 5.636, 14.835], [7.997, 10.326, 7.692], [5.934, 3.531, 6.966], [3.774, 6.914, 6.396], [7.708, 2.659, 9.815], [2.135, 3.985, 9.962], [3.542, 0.997, 15.05], [7.532, 3.424, 6.908], [5.517, 9.642, 19.696], [3.947, 5.738, 9.147], [5.308, 9.598, 6.035], [4.627, 8.132, 5.684], [0.841, 7.464, 6.787], [4.285, 0.281, 5.618], [8.48, 6.492, 15.893], [4.789, 0.29, 10.663], [10.136, 2.097, 13.073], [10.134, 0.812, 14.055], [4.343, 5.45, 5.932], [0.06, 6.1, 9.437], [8.714, 7.928, 15.189], [6.268, 3.376, 10.056], [3.628, 3.598, 10.785], [2.595, 5.614, 9.99], [5.208, 5.699, 10.121], [7.337, 1.107, 10.129], [1.712, 0.873, 5.553], [2.705, 0.552, 13.698], [8.113, 3.652, 13.519], [3.688, 3.081, 22.568], [3.843, 10.366, 16.808], [2.666, 3.093, 18.922], [8.888, 8.327, 24.523], [1.24, 4.738, 19.206], [10.185, 3.076, 24.151], [2.274, 8.329, 23.05], [4.937, 3.077, 24.153], [6.409, 10.077, 22.761], [3.748, 10.098, 20.486], [6.99, 0.374, 14.792], [8.937, 6.576, 22.565], [9.161, 10.012, 20.359], [8.888, 1.329, 24.523], [10.185, 6.576, 24.151], [10.186, 10.076, 24.152], [7.522, 1.326, 23.047], [1.246, 8.344, 18.674], [5.588, 7.123, 19.892], [4.05, 3.101, 20.457], [5.034, 4.848, 20.874], [8.937, 10.075, 22.566], [3.639, 8.329, 24.526], [9.138, 3.052, 20.43], [7.904, 9.904, 18.741], [3.639, 4.833, 24.527], [2.273, 4.83, 23.051], [3.746, 6.463, 20.423], [7.65, 4.962, 20.95], [0.829, 4.827, 24.573], [3.639, 1.33, 24.526], [8.888, 4.828, 24.524], [1.16, 6.578, 22.762], [2.048, 1.019, 17.301], [8.939, 3.077, 22.565], [6.082, 8.326, 24.571], [8.722, 9.008, 16.401], [6.41, 3.076, 22.762], [2.18, 6.587, 19.105], [4.936, 10.076, 24.152], [2.916, 2.779, 16.746], [10.396, 8.136, 20.249], [6.081, 1.326, 24.574], [5.983, 10.059, 17.232], [1.159, 3.077, 22.764], [1.16, 10.079, 22.763], [7.523, 4.826, 23.048], [7.711, 1.37, 20.647], [2.272, 1.328, 23.052], [6.252, 1.058, 18.984], [2.995, 8.978, 15.466], [7.522, 8.327, 23.048], [9.115, 6.594, 20.444], [4.523, 1.512, 17.755], [4.923, 1.308, 20.64], [3.688, 10.078, 22.568], [4.936, 6.576, 24.151], [6.409, 6.576, 22.761], [3.688, 6.58, 22.567], [4.488, 5.405, 18.45], [10.213, 1.3, 20.69], [0.83, 8.327, 24.575], [7.62, 1.718, 17.568], [2.42, 1.186, 20.779], [1.172, 1.372, 19.151], [2.522, 4.75, 20.892], [2.973, 9.494, 18.583], [0.83, 1.326, 24.575], [9.712, 4.094, 16.282], [6.081, 4.826, 24.573], [5.622, 7.547, 17.246], [3.317, 6.406, 15.768], [4.447, 3.911, 16.112], [9.097, 10.29, 13.306], [7.801, 6.747, 18.814], [8.216, 4.051, 18.836], [4.9, 5.633, 16.566], [1.144, 0.257, 14.095], [10.28, 4.838, 20.709], [7.502, 8.398, 14.184], [0.076, 3.012, 18.906], [7.922, 8.345, 20.934], [1.916, 7.512, 15.191], [2.82, 8.319, 20.943], [6.691, 10.062, 12.24], [7.928, 0.297, 16.459], [0.04, 6.467, 12.842], [0.948, 7.856, 16.782], [10.08, 7.836, 14.291], [10.125, 5.982, 18.439], [6.379, 4.983, 19.374], [2.86, 1.561, 12.362], [5.833, 3.171, 19.293], [10.419, 4.588, 12.507], [7.03, 5.196, 13.473], [1.548, 3.016, 15.236], [9.488, 1.016, 15.55], [8.708, 5.26, 17.355], [6.516, 8.324, 18.631], [6.707, 5.052, 17.327]]}, "structure_after_r2SCAN": {"cell_angstrom": [10.5, 10.5, 30.0], "elements": "O Si O Si O O O O O O Si O Si O O O O Si O Si O O O Si O O Si O O O O Si Si Si O O Si O Si O O O O O O O Si Si Si O Si O Si Si O Si O O O O Si O Si Si O O O O O O Si O O Hf O O Hf Hf Hf Hf O Hf O O Hf O Hf Hf Hf Hf O Hf O O O Hf O O Hf Hf O O O O O O O O O O O Hf Hf O O O O O Hf O Hf Hf O Hf Hf O O O Hf O O O O O O O Hf O O O O O O O O O O O Nb O O O O O Nb O O Nb Nb O O O Nb O O O Nb O O Nb Nb O", "tags": "0111001110100100101001000110011000001110001100011101000001111011111110112112122221121222211112211221122221221212112122212112111222211211111212111111111111111111111111111111", "positions_angstrom": [[3.092, 1.121, 7.791], [9.348, 3.086, 12.374], [5.82, 4.325, 12.242], [6.32, 10.34, 10.599], [2.183, 6.984, 5.999], [3.866, 6.94, 8.04], [1.808, 2.421, 9.526], [8.391, 5.996, 12.514], [0.148, 9.647, 18.461], [9.058, 6.115, 8.709], [3.27, 0.108, 11.134], [5.565, 9.463, 7.632], [1.804, 0.98, 8.756], [10.499, 6.669, 10.843], [3.583, 2.873, 5.977], [0.832, 9.074, 6.638], [0.611, 4.48, 9.514], [8.568, 6.41, 7.198], [2.165, -0.102, 9.924], [7.041, 9.083, 8.194], [3.903, 4.361, 8.274], [1.685, 6.96, 12.964], [1.005, 6.893, 8.311], [4.42, 4.039, 6.759], [9.868, 6.897, 6.309], [5.776, 5.671, 14.549], [7.498, 9.603, 13.35], [9.535, 0.22, 5.63], [8.294, 2.97, 8.259], [8.697, 2.975, 10.9], [3.247, 9.543, 12.4], [8.001, 0.454, 6.163], [0.483, 0.132, 6.365], [3.167, 1.306, 6.186], [6.786, 10.088, 5.425], [8.024, 4.979, 6.576], [5.163, 4.136, 10.788], [1.62, 4.039, 16.729], [0.736, 3.9, 15.355], [7.524, 7.674, 7.44], [7.779, 2.079, 5.984], [0.487, 0.898, 7.811], [6.855, 9.023, 9.784], [0.704, 5.294, 14.552], [7.997, 10.326, 7.692], [5.934, 3.531, 6.966], [3.774, 6.914, 6.396], [7.646, 2.57, 9.743], [2.167, 3.947, 9.945], [3.508, 0.673, 14.773], [7.532, 3.424, 6.908], [5.492, 9.181, 19.359], [3.947, 5.738, 9.147], [5.308, 9.598, 6.035], [4.627, 8.132, 5.684], [0.841, 7.464, 6.787], [4.285, 0.281, 5.618], [8.264, 5.884, 15.214], [4.743, 0.188, 10.44], [10.03, 1.763, 12.937], [10.107, 0.398, 13.795], [4.343, 5.45, 5.932], [0.078, 6.018, 9.344], [8.563, 7.452, 14.838], [6.211, 3.294, 9.897], [3.633, 3.564, 10.782], [2.604, 5.588, 10.009], [5.216, 5.65, 10.11], [7.267, 1.021, 10.036], [1.712, 0.873, 5.553], [2.666, 0.244, 13.43], [8.155, 3.451, 13.465], [3.554, 2.584, 22.088], [3.844, 9.911, 16.458], [2.569, 2.603, 18.488], [8.755, 7.83, 24.043], [1.142, 4.242, 18.751], [10.052, 2.579, 23.671], [2.14, 7.832, 22.57], [4.804, 2.58, 23.673], [6.275, 9.58, 22.281], [3.692, 9.638, 20.055], [7.033, -0.031, 14.651], [8.804, 6.079, 22.085], [9.137, 9.495, 19.946], [8.755, 0.832, 24.043], [10.052, 6.079, 23.671], [10.053, 9.578, 23.672], [7.389, 0.83, 22.567], [1.256, 7.904, 18.385], [5.515, 6.641, 19.492], [3.962, 2.652, 20.005], [4.934, 4.383, 20.467], [8.804, 9.578, 22.086], [3.506, 7.832, 24.046], [9.024, 2.554, 19.96], [7.891, 9.465, 18.347], [3.505, 4.336, 24.047], [2.139, 4.333, 22.571], [3.653, 5.965, 19.946], [7.542, 4.484, 20.468], [0.696, 4.33, 24.093], [3.505, 0.833, 24.046], [8.755, 4.331, 24.044], [1.027, 6.082, 22.282], [1.992, 0.55, 16.897], [8.806, 2.58, 22.085], [5.948, 7.829, 24.091], [8.468, 8.338, 16.181], [6.277, 2.579, 22.282], [2.066, 6.075, 18.649], [4.803, 9.579, 23.672], [2.88, 2.306, 16.299], [10.302, 7.642, 19.86], [5.948, 0.829, 24.094], [5.948, 9.604, 16.94], [1.026, 2.58, 22.284], [1.026, 9.582, 22.283], [7.39, 4.33, 22.568], [7.591, 0.923, 20.251], [2.139, 0.831, 22.572], [6.179, 0.621, 18.622], [3.002, 8.621, 15.085], [7.389, 7.83, 22.568], [9.012, 6.091, 19.974], [4.484, 1.092, 17.353], [4.82, 0.854, 20.234], [3.554, 9.581, 22.088], [4.803, 6.079, 23.671], [6.276, 6.079, 22.281], [3.555, 6.082, 22.087], [4.369, 4.919, 18.078], [10.106, 0.826, 20.243], [0.697, 7.83, 24.095], [7.639, 1.256, 17.296], [2.317, 0.681, 20.33], [1.097, 0.915, 18.703], [2.417, 4.256, 20.426], [2.979, 9.046, 18.17], [0.697, 0.829, 24.095], [9.675, 3.643, 15.853], [5.948, 4.328, 24.093], [5.459, 7.129, 16.917], [3.138, 6.045, 15.558], [4.357, 3.505, 15.659], [9.05, 9.931, 13.007], [7.695, 6.24, 18.336], [8.126, 3.588, 18.348], [4.773, 5.231, 16.124], [1.118, -0.147, 13.768], [10.163, 4.346, 20.24], [7.423, 8.044, 13.809], [-0.034, 2.522, 18.45], [7.81, 7.843, 20.431], [1.837, 7.209, 14.917], [2.665, 7.847, 20.426], [6.536, 9.995, 12.149], [7.999, -0.21, 16.274], [0.024, 6.148, 12.658], [0.866, 7.557, 16.491], [10.009, 7.501, 14.078], [10.002, 5.491, 17.963], [6.258, 4.552, 18.917], [2.81, 1.324, 12.17], [5.765, 2.719, 18.889], [10.47, 4.259, 12.297], [7.128, 5.031, 13.393], [1.507, 2.617, 14.778], [9.567, 0.413, 15.347], [8.596, 4.755, 16.91], [6.452, 7.878, 18.238], [6.58, 4.598, 16.866]]}, "run_times": ["melt and quench of 2 cells with the learned potential PET-MAD, 64 runs (172 atoms): 2,460 to 5,323 s each on 4 vCPUs (AMD EPYC, Intel Xeon).", "r²SCAN relaxation, 128 runs (172 atoms): 103 to 619 s each on 16 vCPUs (AMD EPYC, Intel Xeon).", "HSE06 single point, 4 runs (172 atoms): 422 to 573 s each on 16 vCPUs (AMD EPYC)."]}